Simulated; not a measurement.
{"formula": "YZr11", "space_group": "P6/mmm", "property": "relaxed structure and formation energy", "method": {"name": "r²SCAN", "program": "dft", "known_error": "On alloys and other crystals with few anions or none in our tests, it missed measured formation enthalpies by 0.05 eV per atom and volumes by 1.5% on average. Its competing phases and elements may have used any of our builds. Put on one zero, their energies agreed within 0.13 meV per atom in nine of ten, but about one magnetic run in fifty ended in another state."}, "notes": ["A learned potential took the relaxation's first steps, and DFT finished it. No distortion of lower symmetry was looked for, except any that an order of spins or orbitals brings, so the crystal may be unstable against one.", "The hull is built from a list of measured and predicted phases of these elements, in the same method. Most of those were relaxed by a learned potential and then loosely by DFT, which in a few left the potential's cell as it was.", "In our tests the cohesive energies of 22 transition metals missed by 0.4 eV per atom on average, and a compound carries its elements' errors in proportion.", "The states at the Fermi level are averaged over about 0.1 eV.", "A label such as Zr1 counts that element's sites, in the structure's order.", "The formation energy is relative to hcp Y (ferromagnetic in r²SCAN, unlike the real metal; the moments lower that metal by about 40 meV per Y atom) and ω-Zr (lower in r²SCAN than its usual form).", "Our list of phases has no other structure of this formula, so none was compared."], "structure": {"cell": {"a": 10.228, "c": 3.188}, "sites": [["Y", "1a", 0, 0, 0], ["Zr", "2c", "1/3", "2/3", 0], ["Zr", "3f", 0.5, 0, 0], ["Zr", "6m", 0.176, 0.352, 0.5]], "relaxed_in": "r²SCAN", "before_relaxation": {"source": "a calculated one from the Alexandria database", "space_group": "P6/mmm", "cell": {"a": 10.224, "c": 3.176}, "sites": [["Y", "1a", 0, 0, 0], ["Zr", "2c", "1/3", "2/3", 0], ["Zr", "3f", 0.5, 0, 0], ["Zr", "6m", 0.1751, 0.3502, 0.5]]}}, "values": {"formation_energy_eV_per_atom": 0.066, "energy_above_hull_meV_per_atom": 66, "cohesive_energy_eV_per_atom": 5.49, "band_gap_eV": 0.0, "states_at_fermi_level_per_eV_per_atom": 1.02, "unenhanced_sommerfeld_coefficient_mJ_per_K2_per_mol_of_atoms": 2.39, "density_g_per_cm3": 6.28, "volume_Å3_per_atom": 24.07, "magnetic_order": "none", "dimensions_of_bonding": 3, "is_polar": false, "nearest_neighbours_Å": {"Zr–Zr": 2.95, "Y–Y": 3.19}, "neighbours": {"Y": "2 Y at 3.19 Å and 12 Zr at 3.50 Å", "Zr1": "11 Zr (3 at 2.95, 2 at 3.19 and 6 at 3.21 Å)", "Zr2": "12 Zr (2 at 2.95, 2 at 3.19 and 8 at 3.29 Å) [cuboctahedron]", "Zr3": "10 Zr at 3.12 to 3.29 Å and 2 Y at 3.50 Å [anticuboctahedron]"}, "lowest_mixture_of_other_formulas": [{"formula": "Zr", "share_of_atoms": 0.917}, {"formula": "Y", "share_of_atoms": 0.083}], "energy_above_that_mixture_meV_per_atom": 66}, "notes_on_the_results": {"notes": ["The relaxed crystal is itself among the listed phases, one from Alexandria.", "No lower state came from starting with parallel or opposed spins."]}, "run_times": {"relaxation_and_ground_state": ["The learned potential PET-MAD, first guess at the structure, which DFT may not use (12 atoms): 12 s on 4 vCPUs (AMD EPYC).", "r²SCAN single point, 14 runs (12 atoms): from 12 s (192 k-points, light settings) to 26 s (176 k-points, spin-polarised, light settings) on 4 vCPUs (AMD EPYC), summing to 4.6 min.", "r²SCAN single point, 4 runs (spin-polarised, light settings): from 17 s (24 atoms, 96 k-points) to 29 s (12 atoms, 176 k-points) on 16 vCPUs (AMD EPYC), summing to 88 s.", "r²SCAN relaxation (12 atoms, 192 k-points, 4 steps): 12 s on 16 vCPUs (AMD EPYC).", "r²SCAN single point with band energies (12 atoms, 192 k-points, bands at 112 k-points): 10 s on 16 vCPUs (AMD EPYC).", "Together these used 49 vCPU-minutes."]}}